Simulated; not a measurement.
{"formula": "La2WO6", "space_group": "Pmn2_1", "property": "Raman spectrum", "method": {"name": "harmonic modes at Γ, from force constants, Born charges and Raman tensors by perturbation theory in r²SCAN, with Placzek's formula for a powder's areas at 532 nm and 300 K, off resonance", "program": "The DFT code, with our own scripts for the modes, their symmetries and their areas", "known_error": "In our tests on 40 insulators, half of 110 measured Raman lines were met within 1.4%, and nine in ten within 7%; the line of largest area was the one that is measured strongest in 8 of 10 crystals (whose spectra we took from memory), and no efficiency was set against a measured one."}, "notes": ["Strongest means of largest area. Widths aren't calculated, and a narrow line may stand taller.", "Only a few kinds of bond are examined in naming a mode's motion, so it may also stretch others.", "Stability away from Γ wasn't calculated.", "The values leave out spin–orbit coupling.", "The remaining notes are on the crystal's structure and ground state.", "A real form can lie above another if it is made at high pressure or temperature. DFT can also misrank two forms, as r²SCAN puts rutile above anatase, and hcp Co above bcc.", "In a wide-gap oxide of Ti, V, Nb, Ta, Mo or W, the gap in r²SCAN is typically 0 to 15% below the measured edge of absorption, by our tests."], "caution": "Some of these results are doubtful; see the notes after them.", "values": {"lines_allowed_by_symmetry": 159, "strongest_line_cm-1": 813, "strongest_line_percent_of_area": 9, "strongest_line_efficiency_1e-9_per_cm_per_sr": 120, "total_efficiency_1e-9_per_cm_per_sr": 1300, "lines": [{"frequency_cm-1": 42, "symmetry": "A1", "area_percent_of_strongest": null, "kinetic_energy_and_motion": "La 59%, W 26%"}, {"frequency_cm-1": 47, "symmetry": "B2", "area_percent_of_strongest": null, "kinetic_energy_and_motion": "La 53%, W 28%, O 19%"}, {"frequency_cm-1": 48, "symmetry": "B1", "area_percent_of_strongest": null, "kinetic_energy_and_motion": "La 48%, W 38%"}, {"frequency_cm-1": 54, "symmetry": "B2", "area_percent_of_strongest": 3, "kinetic_energy_and_motion": "La 54%, W 30%, O 15%"}, {"frequency_cm-1": 56, "symmetry": "A2", "area_percent_of_strongest": "<1", "kinetic_energy_and_motion": "La 52%, W 30%, O 18%"}, {"frequency_cm-1": 60, "symmetry": "A1", "area_percent_of_strongest": 4, "kinetic_energy_and_motion": "La 51%, O 32%, W 18%"}, {"frequency_cm-1": 65, "symmetry": "A2", "area_percent_of_strongest": 28, "kinetic_energy_and_motion": "La 46%, W 39%"}, {"frequency_cm-1": 73, "symmetry": "A2", "area_percent_of_strongest": 1, "kinetic_energy_and_motion": "O 61%, W 24%, La 15%"}, {"frequency_cm-1": 80, "symmetry": "A1", "area_percent_of_strongest": 6, "kinetic_energy_and_motion": "O 39%, La 38%, W 24%"}, {"frequency_cm-1": 81, "symmetry": "B1", "area_percent_of_strongest": 9, "kinetic_energy_and_motion": "La 42%, O 30%, W 27%"}, {"frequency_cm-1": 87, "symmetry": "B2", "area_percent_of_strongest": 7, "kinetic_energy_and_motion": "La 63%, W 23%"}, {"frequency_cm-1": 89, "symmetry": "B2", "area_percent_of_strongest": 5, "kinetic_energy_and_motion": "W 48%, La 34%, O 18%"}, {"frequency_cm-1": 89, "symmetry": "B1", "area_percent_of_strongest": 4, "kinetic_energy_and_motion": "La 55%, W 31%"}, {"frequency_cm-1": 91, "symmetry": "A1", "area_percent_of_strongest": 6, "kinetic_energy_and_motion": "La 53%, W 41%"}, {"frequency_cm-1": 95, "symmetry": "B2", "area_percent_of_strongest": 18, "kinetic_energy_and_motion": "La 73%, W 19%"}, {"frequency_cm-1": 95, "symmetry": "A1", "area_percent_of_strongest": 17, "kinetic_energy_and_motion": "La 65%, W 27%"}, {"frequency_cm-1": 96, "symmetry": "A2", "area_percent_of_strongest": 14, "kinetic_energy_and_motion": "La 65%, W 27%"}, {"frequency_cm-1": 98, "symmetry": "A2", "area_percent_of_strongest": 24, "kinetic_energy_and_motion": "La 42%, W 29%, O 29%"}, {"frequency_cm-1": 102, "symmetry": "A2", "area_percent_of_strongest": 1, "kinetic_energy_and_motion": "La 68%, W 23%"}, {"frequency_cm-1": 103, "symmetry": "B1", "area_percent_of_strongest": "<1", "kinetic_energy_and_motion": "La 85%"}, {"frequency_cm-1": 106, "symmetry": "B1", "area_percent_of_strongest": 3, "kinetic_energy_and_motion": "La 41%, O 33%, W 25%"}, {"frequency_cm-1": 107, "symmetry": "A1", "area_percent_of_strongest": 18, "kinetic_energy_and_motion": "La 78%, W 17%"}, {"frequency_cm-1": 111, "symmetry": "B2", "area_percent_of_strongest": 2, "kinetic_energy_and_motion": "La 84%"}, {"frequency_cm-1": 111, "symmetry": "A1", "area_percent_of_strongest": 5, "kinetic_energy_and_motion": "La 72%"}, {"frequency_cm-1": 115, "symmetry": "A2", "area_percent_of_strongest": 2, "kinetic_energy_and_motion": "La 69%, O 27%"}, {"frequency_cm-1": 120, "symmetry": "B1", "area_percent_of_strongest": 3, "kinetic_energy_and_motion": "La 53%, O 31%, W 16%"}, {"frequency_cm-1": 120, "symmetry": "A1", "area_percent_of_strongest": 5, "kinetic_energy_and_motion": "La 58%, W 26%, O 16%"}, {"frequency_cm-1": 123, "symmetry": "B2", "area_percent_of_strongest": "<1", "kinetic_energy_and_motion": "La 79%"}, {"frequency_cm-1": 123, "symmetry": "A1", "area_percent_of_strongest": 29, "kinetic_energy_and_motion": "La 66%, O 25%"}, {"frequency_cm-1": 124, "symmetry": "A2", "area_percent_of_strongest": 2, "kinetic_energy_and_motion": "La 51%, O 36%"}, {"frequency_cm-1": 127, "symmetry": "B1", "area_percent_of_strongest": 1, "kinetic_energy_and_motion": "La 61%, O 25%"}, {"frequency_cm-1": 128, "symmetry": "A2", "area_percent_of_strongest": 2, "kinetic_energy_and_motion": "La 82%, O 16%"}, {"frequency_cm-1": 130, "symmetry": "B2", "area_percent_of_strongest": "<1", "kinetic_energy_and_motion": "La 47%, W 32%, O 20%"}, {"frequency_cm-1": 132, "symmetry": "B2", "area_percent_of_strongest": 4, "kinetic_energy_and_motion": "La 49%, O 29%, W 22%"}, {"frequency_cm-1": 134, "symmetry": "A1", "area_percent_of_strongest": 7, "kinetic_energy_and_motion": "La 45%, O 29%, W 26%"}, {"frequency_cm-1": 135, "symmetry": "B1", "area_percent_of_strongest": 6, "kinetic_energy_and_motion": "La 55%, O 30%"}, {"frequency_cm-1": 135, "symmetry": "A2", "area_percent_of_strongest": 7, "kinetic_energy_and_motion": "La 45%, O 29%, W 26%"}, {"frequency_cm-1": 139, "symmetry": "B1", "area_percent_of_strongest": 8, "kinetic_energy_and_motion": "La 53%, O 32%, W 15%"}, {"frequency_cm-1": 141, "symmetry": "A2", "area_percent_of_strongest": 5, "kinetic_energy_and_motion": "O 48%, La 42%"}, {"frequency_cm-1": 147, "symmetry": "B2", "area_percent_of_strongest": 2, "kinetic_energy_and_motion": "La 63%, O 26%"}, {"frequency_cm-1": 148, "symmetry": "A1", "area_percent_of_strongest": 7, "kinetic_energy_and_motion": "La 48%, O 40%"}, {"frequency_cm-1": 153, "symmetry": "B2", "area_percent_of_strongest": 1, "kinetic_energy_and_motion": "La 56%, O 26%, W 17%"}, {"frequency_cm-1": 157, "symmetry": "B1", "area_percent_of_strongest": 3, "kinetic_energy_and_motion": "La 57%, O 27%, W 15%"}, {"frequency_cm-1": 160, "symmetry": "A1", "area_percent_of_strongest": 10, "kinetic_energy_and_motion": "La 46%, O 33%, W 21%"}, {"frequency_cm-1": 160, "symmetry": "B2", "area_percent_of_strongest": 3, "kinetic_energy_and_motion": "La 58%, O 22%, W 19%"}, {"frequency_cm-1": 163, "symmetry": "A2", "area_percent_of_strongest": 4, "kinetic_energy_and_motion": "La 61%, O 26%"}, {"frequency_cm-1": 165, "symmetry": "A1", "area_percent_of_strongest": 9, "kinetic_energy_and_motion": "O 56%, La 43%"}, {"frequency_cm-1": 168, "symmetry": "B1", "area_percent_of_strongest": "<1", "kinetic_energy_and_motion": "O 82%"}, {"frequency_cm-1": 171, "symmetry": "B2", "area_percent_of_strongest": 2, "kinetic_energy_and_motion": "O 77%, La 20%"}, {"frequency_cm-1": 171, "symmetry": "A1", "area_percent_of_strongest": 4, "kinetic_energy_and_motion": "La 64%, O 18%, W 18%"}, {"frequency_cm-1": 174, "symmetry": "A2", "area_percent_of_strongest": "<1", "kinetic_energy_and_motion": "La 51%, O 29%, W 20%"}, {"frequency_cm-1": 178, "symmetry": "B2", "area_percent_of_strongest": 3, "kinetic_energy_and_motion": "O 51%, La 33%, W 16%"}, {"frequency_cm-1": 180, "symmetry": "B1", "area_percent_of_strongest": "<1", "kinetic_energy_and_motion": "La 48%, O 33%, W 18%"}, {"frequency_cm-1": 180, "symmetry": "A1", "area_percent_of_strongest": 4, "kinetic_energy_and_motion": "O 66%, La 20%"}, {"frequency_cm-1": 191, "symmetry": "B2", "area_percent_of_strongest": 2, "kinetic_energy_and_motion": "La 58%, O 34%"}, {"frequency_cm-1": 193, "symmetry": "B2", "area_percent_of_strongest": 1, "kinetic_energy_and_motion": "La 51%, O 25%, W 24%"}, {"frequency_cm-1": 193, "symmetry": "B1", "area_percent_of_strongest": 6, "kinetic_energy_and_motion": "O 56%, La 36%"}, {"frequency_cm-1": 195, "symmetry": "A1", "area_percent_of_strongest": 3, "kinetic_energy_and_motion": "La 65%, W 24%"}, {"frequency_cm-1": 197, "symmetry": "B1", "area_percent_of_strongest": 1, "kinetic_energy_and_motion": "O 50%, La 43%"}, {"frequency_cm-1": 200, "symmetry": "A2", "area_percent_of_strongest": 1, "kinetic_energy_and_motion": "O 89%"}, {"frequency_cm-1": 210, "symmetry": "A1", "area_percent_of_strongest": 26, "kinetic_energy_and_motion": "O 64%, La 21%, W 16%"}, {"frequency_cm-1": 210, "symmetry": "A2", "area_percent_of_strongest": "<1", "kinetic_energy_and_motion": "La 46%, O 33%, W 21%"}, {"frequency_cm-1": 212, "symmetry": "B2", "area_percent_of_strongest": "<1", "kinetic_energy_and_motion": "O 58%, La 22%, W 20%"}, {"frequency_cm-1": 217, "symmetry": "A2", "area_percent_of_strongest": 1, "kinetic_energy_and_motion": "O 79%"}, {"frequency_cm-1": 219, "symmetry": "A2", "area_percent_of_strongest": "<1", "kinetic_energy_and_motion": "O 75%, W 17%"}, {"frequency_cm-1": 222, "symmetry": "B1", "area_percent_of_strongest": "<1", "kinetic_energy_and_motion": "O 67%, W 19%"}, {"frequency_cm-1": 226, "symmetry": "B1", "area_percent_of_strongest": 11, "kinetic_energy_and_motion": "O 67%, La 17%, W 16%"}, {"frequency_cm-1": 232, "symmetry": "B2", "area_percent_of_strongest": 2, "kinetic_energy_and_motion": "O 82%"}, {"frequency_cm-1": 234, "symmetry": "A1", "area_percent_of_strongest": 6, "kinetic_energy_and_motion": "O 71%, La 15%"}, {"frequency_cm-1": 240, "symmetry": "A2", "area_percent_of_strongest": "<1", "kinetic_energy_and_motion": "O 81%"}, {"frequency_cm-1": 244, "symmetry": "B1", "area_percent_of_strongest": 10, "kinetic_energy_and_motion": "O 86%"}, {"frequency_cm-1": 247, "symmetry": "A1", "area_percent_of_strongest": 8, "kinetic_energy_and_motion": "O 84%"}, {"frequency_cm-1": 248, "symmetry": "B2", "area_percent_of_strongest": 9, "kinetic_energy_and_motion": "O 83%"}, {"frequency_cm-1": 253, "symmetry": "A2", "area_percent_of_strongest": "<1", "kinetic_energy_and_motion": "O 85%"}, {"frequency_cm-1": 258, "symmetry": "B1", "area_percent_of_strongest": 2, "kinetic_energy_and_motion": "O 96%"}, {"frequency_cm-1": 259, "symmetry": "A1", "area_percent_of_strongest": 7, "kinetic_energy_and_motion": "O 85%"}, {"frequency_cm-1": 266, "symmetry": "B2", "area_percent_of_strongest": 1, "kinetic_energy_and_motion": "O 97%"}, {"frequency_cm-1": 268, "symmetry": "B2", "area_percent_of_strongest": 3, "kinetic_energy_and_motion": "O 95%"}, {"frequency_cm-1": 273, "symmetry": "B1", "area_percent_of_strongest": 1, "kinetic_energy_and_motion": "O 93%"}, {"frequency_cm-1": 275, "symmetry": "A1", "area_percent_of_strongest": 5, "kinetic_energy_and_motion": "O 94%"}, {"frequency_cm-1": 278, "symmetry": "A2", "area_percent_of_strongest": 12, "kinetic_energy_and_motion": "O 92%"}, {"frequency_cm-1": 284, "symmetry": "A2", "area_percent_of_strongest": 2, "kinetic_energy_and_motion": "O 92%"}, {"frequency_cm-1": 289, "symmetry": "A1", "area_percent_of_strongest": 4, "kinetic_energy_and_motion": "O 91%"}, {"frequency_cm-1": 292, "symmetry": "B1", "area_percent_of_strongest": 12, "kinetic_energy_and_motion": "O 92%"}, {"frequency_cm-1": 303, "symmetry": "B2", "area_percent_of_strongest": "<1", "kinetic_energy_and_motion": "O 91%"}, {"frequency_cm-1": 311, "symmetry": "A2", "area_percent_of_strongest": 4, "kinetic_energy_and_motion": "O 99%"}, {"frequency_cm-1": 311, "symmetry": "A1", "area_percent_of_strongest": 3, "kinetic_energy_and_motion": "O 68%, W 27%"}, {"frequency_cm-1": 311, "symmetry": "B1", "area_percent_of_strongest": 12, "kinetic_energy_and_motion": "O 96%"}, {"frequency_cm-1": 312, "symmetry": "B2", "area_percent_of_strongest": 5, "kinetic_energy_and_motion": "O 68%, W 27%"}, {"frequency_cm-1": 327, "symmetry": "A1", "area_percent_of_strongest": 4, "kinetic_energy_and_motion": "O 87%"}, {"frequency_cm-1": 328, "symmetry": "A2", "area_percent_of_strongest": 5, "kinetic_energy_and_motion": "O 90%"}, {"frequency_cm-1": 330, "symmetry": "B1", "area_percent_of_strongest": 9, "kinetic_energy_and_motion": "O 86%"}, {"frequency_cm-1": 334, "symmetry": "B2", "area_percent_of_strongest": 2, "kinetic_energy_and_motion": "O 79%, W 16%"}, {"frequency_cm-1": 338, "symmetry": "B1", "area_percent_of_strongest": 21, "kinetic_energy_and_motion": "O 85%"}, {"frequency_cm-1": 348, "symmetry": "A1", "area_percent_of_strongest": 3, "kinetic_energy_and_motion": "O 88%"}, {"frequency_cm-1": 355, "symmetry": "B2", "area_percent_of_strongest": 9, "kinetic_energy_and_motion": "O 96%"}, {"frequency_cm-1": 372, "symmetry": "B1", "area_percent_of_strongest": 2, "kinetic_energy_and_motion": "O 93%"}, {"frequency_cm-1": 373, "symmetry": "A2", "area_percent_of_strongest": 9, "kinetic_energy_and_motion": "O 92%"}, {"frequency_cm-1": 374, "symmetry": "B2", "area_percent_of_strongest": "<1", "kinetic_energy_and_motion": "O 82%"}, {"frequency_cm-1": 383, "symmetry": "A1", "area_percent_of_strongest": 15, "kinetic_energy_and_motion": "O 97%"}, {"frequency_cm-1": 390, "symmetry": "B2", "area_percent_of_strongest": 12, "kinetic_energy_and_motion": "O 98%"}, {"frequency_cm-1": 391, "symmetry": "B1", "area_percent_of_strongest": 1, "kinetic_energy_and_motion": "O 85%"}, {"frequency_cm-1": 392, "symmetry": "A2", "area_percent_of_strongest": 3, "kinetic_energy_and_motion": "O 91%"}, {"frequency_cm-1": 394, "symmetry": "A1", "area_percent_of_strongest": 1, "kinetic_energy_and_motion": "O 96%"}, {"frequency_cm-1": 408, "symmetry": "A2", "area_percent_of_strongest": 5, "kinetic_energy_and_motion": "O 96%"}, {"frequency_cm-1": 421, "symmetry": "B2", "area_percent_of_strongest": "<1", "kinetic_energy_and_motion": "O 93%"}, {"frequency_cm-1": 423, "symmetry": "B1", "area_percent_of_strongest": 2, "kinetic_energy_and_motion": "O 98%"}, {"frequency_cm-1": 426, "symmetry": "A2", "area_percent_of_strongest": 12, "kinetic_energy_and_motion": "O 94%"}, {"frequency_cm-1": 430, "symmetry": "A1", "area_percent_of_strongest": 5, "kinetic_energy_and_motion": "O 96%"}, {"frequency_cm-1": 437, "symmetry": "B1", "area_percent_of_strongest": 6, "kinetic_energy_and_motion": "O 98%"}, {"frequency_cm-1": 443, "symmetry": "A1", "area_percent_of_strongest": 3, "kinetic_energy_and_motion": "O 95%"}, {"frequency_cm-1": 446, "symmetry": "A2", "area_percent_of_strongest": "<1", "kinetic_energy_and_motion": "O 95%"}, {"frequency_cm-1": 446, "symmetry": "B2", "area_percent_of_strongest": "<1", "kinetic_energy_and_motion": "O 97%"}, {"frequency_cm-1": 448, "symmetry": "B1", "area_percent_of_strongest": 2, "kinetic_energy_and_motion": "O 95%"}, {"frequency_cm-1": 451, "symmetry": "A1", "area_percent_of_strongest": 7, "kinetic_energy_and_motion": "O 95%"}, {"frequency_cm-1": 456, "symmetry": "B2", "area_percent_of_strongest": "<1", "kinetic_energy_and_motion": "O 98%"}, {"frequency_cm-1": 474, "symmetry": "B2", "area_percent_of_strongest": 7, "kinetic_energy_and_motion": "O 99%"}, {"frequency_cm-1": 485, "symmetry": "A2", "area_percent_of_strongest": 3, "kinetic_energy_and_motion": "O 98%"}, {"frequency_cm-1": 487, "symmetry": "A1", "area_percent_of_strongest": 10, "kinetic_energy_and_motion": "O 98%"}, {"frequency_cm-1": 488, "symmetry": "B2", "area_percent_of_strongest": 3, "kinetic_energy_and_motion": "O 98%"}, {"frequency_cm-1": 492, "symmetry": "A1", "area_percent_of_strongest": 7, "kinetic_energy_and_motion": "O 98%"}, {"frequency_cm-1": 498, "symmetry": "A2", "area_percent_of_strongest": 2, "kinetic_energy_and_motion": "O 97%"}, {"frequency_cm-1": 500, "symmetry": "A1", "area_percent_of_strongest": 8, "kinetic_energy_and_motion": "O 97%"}, {"frequency_cm-1": 514, "symmetry": "B1", "area_percent_of_strongest": 2, "kinetic_energy_and_motion": "O 99%; stretches W–O"}, {"frequency_cm-1": 525, "symmetry": "A1", "area_percent_of_strongest": 21, "kinetic_energy_and_motion": "O 99%"}, {"frequency_cm-1": 526, "symmetry": "A2", "area_percent_of_strongest": 1, "kinetic_energy_and_motion": "O 99%"}, {"frequency_cm-1": 532, "symmetry": "A2", "area_percent_of_strongest": 9, "kinetic_energy_and_motion": "O 98%; stretches W–O"}, {"frequency_cm-1": 541, "symmetry": "B1", "area_percent_of_strongest": 6, "kinetic_energy_and_motion": "O 99%; stretches W–O"}, {"frequency_cm-1": 543, "symmetry": "B2", "area_percent_of_strongest": 16, "kinetic_energy_and_motion": "O 98%; stretches W–O"}, {"frequency_cm-1": 549, "symmetry": "A1", "area_percent_of_strongest": 6, "kinetic_energy_and_motion": "O 98%; stretches W–O"}, {"frequency_cm-1": 552, "symmetry": "B1", "area_percent_of_strongest": 4, "kinetic_energy_and_motion": "O 99%"}, {"frequency_cm-1": 552, "symmetry": "A2", "area_percent_of_strongest": "<1", "kinetic_energy_and_motion": "O 100%; stretches W–O"}, {"frequency_cm-1": 557, "symmetry": "B2", "area_percent_of_strongest": 10, "kinetic_energy_and_motion": "O 99%"}, {"frequency_cm-1": 563, "symmetry": "B1", "area_percent_of_strongest": 10, "kinetic_energy_and_motion": "O 98%"}, {"frequency_cm-1": 567, "symmetry": "B2", "area_percent_of_strongest": 2, "kinetic_energy_and_motion": "O 98%"}, {"frequency_cm-1": 580, "symmetry": "A1", "area_percent_of_strongest": 12, "kinetic_energy_and_motion": "O 98%; stretches W–O"}, {"frequency_cm-1": 584, "symmetry": "B1", "area_percent_of_strongest": 2, "kinetic_energy_and_motion": "O 96%; stretches W–O"}, {"frequency_cm-1": 585, "symmetry": "A2", "area_percent_of_strongest": 25, "kinetic_energy_and_motion": "O 96%; stretches W–O"}, {"frequency_cm-1": 598, "symmetry": "B2", "area_percent_of_strongest": 6, "kinetic_energy_and_motion": "O 99%; stretches W–O"}, {"frequency_cm-1": 604, "symmetry": "B2", "area_percent_of_strongest": 6, "kinetic_energy_and_motion": "O 96%; stretches W–O"}, {"frequency_cm-1": 611, "symmetry": "A1", "area_percent_of_strongest": 5, "kinetic_energy_and_motion": "O 95%; stretches W–O"}, {"frequency_cm-1": 616, "symmetry": "B1", "area_percent_of_strongest": 9, "kinetic_energy_and_motion": "O 96%; stretches W–O"}, {"frequency_cm-1": 619, "symmetry": "A2", "area_percent_of_strongest": 1, "kinetic_energy_and_motion": "O 95%; stretches W–O"}, {"frequency_cm-1": 642, "symmetry": "B1", "area_percent_of_strongest": 23, "kinetic_energy_and_motion": "O 95%; stretches W–O"}, {"frequency_cm-1": 643, "symmetry": "A1", "area_percent_of_strongest": 7, "kinetic_energy_and_motion": "O 94%; stretches W–O"}, {"frequency_cm-1": 667, "symmetry": "A2", "area_percent_of_strongest": 1, "kinetic_energy_and_motion": "O 92%; stretches W–O"}, {"frequency_cm-1": 674, "symmetry": "B2", "area_percent_of_strongest": 2, "kinetic_energy_and_motion": "O 93%; stretches W–O"}, {"frequency_cm-1": 690, "symmetry": "B1", "area_percent_of_strongest": 7, "kinetic_energy_and_motion": "O 93%; stretches W–O"}, {"frequency_cm-1": 692, "symmetry": "A1", "area_percent_of_strongest": 6, "kinetic_energy_and_motion": "O 91%; stretches W–O"}, {"frequency_cm-1": 705, "symmetry": "B2", "area_percent_of_strongest": 2, "kinetic_energy_and_motion": "O 91%; stretches W–O"}, {"frequency_cm-1": 716, "symmetry": "A2", "area_percent_of_strongest": 2, "kinetic_energy_and_motion": "O 91%; stretches W–O"}, {"frequency_cm-1": 750, "symmetry": "B2", "area_percent_of_strongest": 2, "kinetic_energy_and_motion": "O 95%; stretches W–O"}, {"frequency_cm-1": 750, "symmetry": "A1", "area_percent_of_strongest": 31, "kinetic_energy_and_motion": "O 95%; stretches W–O"}, {"frequency_cm-1": 810, "symmetry": "B1", "area_percent_of_strongest": 1, "kinetic_energy_and_motion": "O 99%; stretches W–O"}, {"frequency_cm-1": 812, "symmetry": "A2", "area_percent_of_strongest": "<1", "kinetic_energy_and_motion": "O 99%; stretches W–O"}, {"frequency_cm-1": 813, "symmetry": "A1", "area_percent_of_strongest": 100, "kinetic_energy_and_motion": "O 99%; stretches W–O"}, {"frequency_cm-1": 814, "symmetry": "B2", "area_percent_of_strongest": 3, "kinetic_energy_and_motion": "O 99%; stretches W–O"}, {"frequency_cm-1": 887, "symmetry": "B2", "area_percent_of_strongest": 13, "kinetic_energy_and_motion": "O 96%; stretches W–O"}, {"frequency_cm-1": 887, "symmetry": "A1", "area_percent_of_strongest": 98, "kinetic_energy_and_motion": "O 96%; stretches W–O"}], "optical_modes_by_where_symmetry_allows_them": {"Raman": "38A2", "Raman and infrared": "42A1 + 37B1 + 42B2"}, "mean_electronic_permittivity": 4.31}, "structure": {"cell": {"a": 16.578, "b": 8.89, "c": 5.529}, "sites": [["La", "2a", 0, 0.0371, 0], ["La", "2a", 0, 0.7106, 0.4158], ["La", "4b", 0.1598, 0.0059, 0.5065], ["La", "4b", 0.1811, 0.3411, 0.0371], ["W", "2a", 0, 0.2492, 0.5205], ["W", "4b", 0.1682, 0.7299, 0.989], ["O", "2a", 0, 0.0077, 0.5414], ["O", "2a", 0, 0.4482, 0.5373], ["O", "4b", 0.0794, 0.2117, 0.2743], ["O", "4b", 0.0837, 0.2139, 0.7565], ["O", "4b", 0.0957, 0.874, 0.17], ["O", "4b", 0.0996, 0.7709, 0.7283], ["O", "4b", 0.1108, 0.5828, 0.1494], ["O", "4b", 0.2296, 0.572, 0.8593], ["O", "4b", 0.2416, 0.798, 0.231], ["O", "4b", 0.2449, 0.8608, 0.7701]], "relaxed_in": "r²SCAN", "starting_structure": "a measured one from the Crystallography Open Database"}, "ground_state": {"method": "r²SCAN", "program": "dft", "energy_above_hull_meV_per_atom": 7, "magnetic_order": "none"}, "notes_on_the_results": {"notes": ["Its lines under 50 cm⁻¹ aren't counted among the strongest, in the shares or in the efficiencies. They lie close to the laser's own line, and their areas go nearly as the inverse square of an unsure frequency. As calculated, and in percent of the strongest line above 50 cm⁻¹, those areas are 19 at 42, 16 at 47 and 15 at 48 cm⁻¹.", "The line at 887 cm⁻¹ is 98% as strong as the strongest, so a small error could make them change places.", "In the vibration at 813 cm⁻¹, with the largest move of an atom taken as 0.1 Å, the first-order changes of length include −0.02 to +0.10 Å for W–O (1.77 to 2.11 Å long, and changing most at 1.84) and −0.08 to +0.01 Å for La–O (2.35 to 2.75 Å long, and changing most at 2.45).", "For the three strongest lines above 50 cm⁻¹, the sites with at least 15% of the kinetic energy are: O7 (32%), O6 (22%) and O8 (18%) in the A1 line at 813 cm⁻¹; O2 (78%) in the A1 line at 887 cm⁻¹; O3 (40%) and O4 (32%) in the A1 line at 750 cm⁻¹. An element's sites are numbered in the structure's order.", "Polar modes are given at their transverse frequencies, with only the Raman area that is scattered within about 15 cm⁻¹ of those. Their longitudinal and oblique waves scatter at other frequencies, up to 913 cm⁻¹, and are left out of the lines, the total and the shares.", "The remaining notes are on the crystal's structure and ground state.", "The crystal lies 7 meV per atom above another structure of this formula, one from the Materials Project in space group P2_12_12_1."]}, "run_times": {"this_property": ["r²SCAN DFPT Γ-point phonons, permittivity and Born charges with their ground state (54 atoms, 12 k-points, further k-points of its own for the field's response): 8.0 min on 16 vCPUs (AMD EPYC).", "r²SCAN DFPT Raman tensors and χ⁽²⁾ with their ground state (54 atoms, 6 k-points, 24-point k-mesh for the density and further k-points of its own for the field's response): 9.3 min on 16 vCPUs (AMD EPYC).", "Together these used 4.6 vCPU-hours."]}}